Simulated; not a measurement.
{"material": "amorphous Hf₅₁Ta₄₉ oxide", "family": "amorphous high-κ oxides", "design": {"base": "Hf", "second": "Ta", "second_percent": 49, "third": null, "third_percent": 0, "fourth": null, "fourth_percent": 0, "nitrogen": 0}, "nominal_atomic_percent": {"Hf": 15.72, "O": 69.18, "Ta": 15.1}, "method": "One cell of this glass, which learned potentials quenched from the melt and DFT then relaxed. One cell's values scatter about the glass's. Springs kept the hot anions from pairing. So fast a quench leaves more disorder than a real glass has, and the composition may really crystallise or unmix. VASP then calculated the cells in r²SCAN+rVV10 at one k-point, without spin. A cell counts as relaxed if no force is over 0.15 eV/Å. A learned potential proposes how the ions follow a strain or a field, and directions in which it slides are pinned. That can leave one cell's modulus a fifth too high. The moduli are Voigt's averages, an upper bound. Neighbours are counted within 1.32 times the cation's usual distance to its three nearest anions, and their means are over the cations. The mean bond length averages each kind of bond's median. The formation energy is from the elements' crystals and molecules, whose runs had their own cutoff and k-meshes, with no correction. The electrons' responses are plain r²SCAN's. The spectrum is of independent electrons on a finer mesh, with the empty bands raised by HSE06's shift. Tauc's line is fitted where α is 30,000 to 200,000 per cm, and no gap is given where it ends well below the cells' lowest transitions. The index is at 633 nm, from ε∞ in a finite field, with that spectrum's dispersion.", "check_against_measurements": {"summary": "Against measurements on dense films and bulk glasses of oxides and oxynitrides, this method's mean error, and its root-mean-square error in a change, were: density 1% low and 5% (45 cases); Young's modulus 18% low and 21% (29 cases); index 1% high and 3% (34 cases); dielectric constant κ 3% low and 37% (76 cases); Tauc gap 13% low and 23% (31 cases, and 1 with no value). Over amorphous materials of all sorts, they were 1% high and 2% for 50 bond lengths, and 1% high and 13% for 53 coordination numbers. No formation energy or thermal conductivity was compared.", "properties": {"density": {"bar": "met", "least_change_taken_as_resolved": "12%"}, "Young's modulus": {"bar": "missed, with an error in a change of 21% (23% among films), against a bar of 11% and 64% for predicting no change", "least_change_taken_as_resolved": "26%"}, "refractive index": {"bar": "missed, with an error in a change of 4.1% among films, against a bar of 3.5% and 19% for predicting no change", "least_change_taken_as_resolved": "7%"}, "dielectric constant κ": {"bar": "missed, with an error in a change of 37% (45% among films), against a bar of 15% and 90% for predicting no change", "least_change_taken_as_resolved": "57%"}, "Tauc gap": {"bar": "missed, with an error in a change of 23%, against a bar of 9% and 39% for predicting no change", "least_change_taken_as_resolved": "26%"}, "mean bond length": {"bar": "missed, with an error in a change of 2.7% among films, against a bar of 2% and 22% for predicting no change", "least_change_taken_as_resolved": "4%"}, "mean coordination number": {"bar": "missed, with an error in a change of 13% (15% among films), against a bar of 10% and 69% for predicting no change", "least_change_taken_as_resolved": "17%"}}}, "atoms_in_the_cell": {"Hf": 16, "O": 72, "Ta": 16}, "density_g_per_cm3": 8.875, "youngs_modulus_gpa": 141.223, "mean_coordination": 6.344, "mean_bond_length_angstrom": 2.064, "formation_energy_ev_per_atom": -3.369, "static_dielectric_constant": 19.503, "refractive_index": 2.154, "tauc_gap_ev": 4.746, "bulk_modulus_gpa": 129.565, "shear_modulus_gpa": 53.561, "electronic_dielectric_constant": 4.47, "hse06_gap_between_levels_at_gamma_ev": 4.572, "failures": [], "structure_from_the_learned_potential": {"cubic_cell_side_angstrom": 10.927, "positions_angstrom": {"Hf": [[4.031, 1.337, 5.612], [2.152, 6.288, 7.668], [5.079, 3.929, 8.157], [1.101, 2.862, 5.648], [10.668, 1.534, 10.719], [7.976, 4.369, 9.729], [5.571, 9.424, 4.625], [9.955, 0.704, 7.215], [2.78, 9.354, 6.809], [7.97, 5.383, 6.516], [0.065, 4.003, 8.551], [5.531, 6.32, 0.097], [6.31, 0.583, 7.637], [0.551, 9.276, 1.311], [7.134, 2.255, 5.081], [3.829, 8.992, 10.182]], "O": [[0.802, 6.502, 4.211], [5.561, 2.386, 6.809], [5.746, 4.608, 9.958], [6.941, 9.682, 7.919], [2.616, 6.445, 2.102], [8.695, 7.434, 7.334], [8.519, 8.591, 9.909], [7.507, 6.431, 9.906], [9.654, 6.787, 2.481], [3.111, 10.868, 9.971], [9.465, 3.946, 2.838], [1.37, 2.315, 1.048], [2.847, 7.279, 5.933], [4.941, 10.128, 2.807], [4.466, 1.775, 1.035], [8.305, 3.721, 5.497], [9.35, 9.156, 1.452], [5.505, 7.906, 9.526], [9.456, 1.26, 1.397], [1.1, 9.261, 5.489], [1.234, 5.573, 9.464], [0.545, 10.67, 0.063], [1.602, 10.857, 7.628], [1.189, 2.29, 9.278], [9.757, 0.788, 9.115], [6.368, 6.601, 7.29], [2.702, 2.285, 6.754], [0.717, 5.1, 1.292], [7.254, 3.043, 0.528], [7.484, 5.776, 3.274], [8.61, 5.36, 0.64], [4.182, 0.159, 7.492], [9.149, 6.508, 5.135], [10.824, 10.589, 2.96], [2.906, 8.2, 8.5], [9.762, 9.693, 6.93], [3.758, 5.52, 4.441], [4.051, 5.474, 7.3], [8.042, 1.201, 6.77], [4.708, 8.124, 0.988], [2.328, 0.093, 2.348], [0.339, 0.909, 5.324], [3.326, 10.39, 5.01], [8.35, 0.996, 4.011], [1.307, 4.595, 6.956], [10.579, 2.678, 7.043], [6.761, 3.133, 3.157], [6.706, 7.704, 4.925], [7.175, 7.655, 1.402], [3.438, 3.659, 2.631], [1.744, 8.803, 3.062], [7.173, 0.26, 1.435], [9.315, 5.033, 8.167], [4.394, 7.816, 4.038], [5.998, 5.122, 5.284], [5.612, 5.121, 1.809], [3.962, 2.574, 9.059], [7.088, 4.058, 7.94], [9.492, 8.826, 4.376], [5.933, 0.31, 5.456], [5.47, 10.34, 10.869], [2.159, 8.331, 0.274], [7.322, 9.414, 3.207], [0.809, 3.918, 4.027], [4.831, 8.651, 6.41], [2.409, 1.704, 4.158], [6.487, 1.467, 9.431], [4.954, 2.656, 4.464], [10.852, 7.432, 0.257], [9.751, 3.355, 10.073], [3.551, 6.14, 10.538], [0.531, 7.31, 7.184]], "Ta": [[10.899, 5.234, 2.986], [7.803, 4.354, 2.144], [8.911, 10.895, 2.597], [7.24, 7.962, 8.505], [6.031, 9.406, 1.535], [2.526, 7.234, 3.769], [4.94, 4.341, 3.498], [4.92, 6.696, 5.817], [1.798, 6.4, 0.267], [2.791, 1.906, 2.058], [8.238, 7.568, 3.65], [8.903, 7.411, 0.395], [10.154, 8.109, 6.113], [1.436, 10.692, 4.161], [2.669, 1.199, 8.677], [6.165, 1.455, 0.321]]}}, "structure_relaxed_by_dft": {"cubic_cell_side_angstrom": 10.89, "positions_angstrom": {"Hf": [[4.033, 1.402, 5.59], [2.124, 6.255, 7.693], [5.069, 3.908, 8.123], [1.105, 2.88, 5.61], [10.647, 1.504, 10.695], [7.955, 4.311, 9.706], [5.487, 9.438, 4.58], [9.988, 0.631, 7.163], [2.816, 9.345, 6.815], [7.942, 5.301, 6.527], [0.062, 3.938, 8.515], [5.503, 6.25, 0.144], [6.326, 0.586, 7.598], [0.512, 9.166, 1.255], [7.139, 2.229, 5.051], [3.788, 8.943, 10.187]], "O": [[0.533, 6.695, 4.519], [5.552, 2.388, 6.763], [5.733, 4.585, 9.914], [6.904, 9.632, 7.861], [1.902, 6.43, 2.397], [8.69, 7.399, 7.328], [8.386, 8.606, 9.904], [7.511, 6.389, 9.851], [9.648, 6.76, 2.462], [3.071, 10.807, 9.934], [9.625, 3.987, 2.826], [1.4, 2.335, 1.012], [2.845, 7.231, 6.01], [4.93, 10.168, 2.751], [4.505, 1.841, 1.025], [8.333, 3.687, 5.476], [9.286, 9.099, 1.432], [5.456, 7.82, 9.51], [9.434, 1.271, 1.409], [1.334, 9.086, 5.287], [1.235, 5.512, 9.43], [0.588, 10.614, 0.089], [1.574, 10.816, 7.558], [1.197, 2.271, 9.252], [9.789, 0.706, 9.072], [6.347, 6.563, 7.222], [2.679, 2.3, 6.746], [0.597, 4.924, 1.145], [7.294, 3.014, 0.532], [7.475, 5.67, 3.257], [8.587, 5.316, 0.627], [4.168, 0.175, 7.464], [8.946, 6.485, 5.112], [10.813, 10.559, 2.914], [2.911, 8.174, 8.503], [9.841, 9.617, 6.696], [3.815, 5.656, 4.351], [4.031, 5.465, 7.319], [8.054, 1.168, 6.743], [4.684, 8.073, 1.012], [2.45, 0.214, 2.354], [0.396, 0.889, 5.262], [3.368, 10.44, 5.002], [8.347, 0.954, 4.013], [1.289, 4.587, 6.927], [10.563, 2.624, 7.011], [6.817, 3.082, 3.14], [6.495, 7.611, 4.758], [7.142, 7.589, 1.45], [3.449, 3.783, 2.624], [1.744, 8.905, 2.931], [7.19, 0.225, 1.392], [9.292, 4.991, 8.144], [4.13, 7.997, 4.047], [5.956, 5.019, 5.306], [5.644, 5.068, 1.786], [3.953, 2.558, 9.036], [7.07, 4.001, 7.915], [9.423, 8.747, 4.286], [5.925, 0.33, 5.435], [5.447, 10.306, 10.805], [2.137, 8.207, 0.289], [7.264, 9.388, 3.198], [0.953, 4.111, 4.079], [4.823, 8.628, 6.404], [2.417, 1.804, 4.142], [6.504, 1.509, 9.37], [4.958, 2.647, 4.378], [10.756, 7.361, 0.168], [9.715, 3.291, 10.03], [3.501, 5.932, 10.821], [0.553, 7.351, 7.224]], "Ta": [[0.138, 5.368, 2.966], [7.939, 4.259, 2.155], [8.907, 10.822, 2.59], [7.194, 7.916, 8.467], [6.013, 9.377, 1.514], [2.279, 7.453, 4.027], [5.018, 4.384, 3.501], [4.88, 6.679, 5.787], [1.692, 6.261, 0.304], [2.841, 2.044, 2.041], [8.141, 7.515, 3.586], [8.83, 7.354, 0.362], [10.132, 7.932, 6.013], [1.52, 10.724, 4.049], [2.67, 1.189, 8.639], [6.183, 1.447, 0.303]]}}, "run_times": ["melt and quench on the learned potential PET-MAD-S 1.6, 4 runs (104 atoms): 3,476 to 7,480 s each on 4 vCPUs (AMD EPYC, Intel Xeon).", "r²SCAN+rVV10 relaxation in VASP, 6 runs (97 to 104 atoms): 465 to 3,005 s each on 16 vCPUs (AMD EPYC, Intel Xeon).", "r²SCAN response to a field in VASP, 4 runs (97 to 104 atoms): 1,096 to 2,195 s each on 16 vCPUs (AMD EPYC, Intel Xeon).", "r²SCAN+rVV10 force constants in VASP, 4 runs (97 to 104 atoms): 610 to 1,033 s each on 16 vCPUs (AMD EPYC, Intel Xeon).", "r²SCAN+rVV10 elastic constants in VASP, 6 runs (97 to 104 atoms): 744 to 1,402 s each on 16 vCPUs (AMD EPYC, Intel Xeon).", "HSE06 levels in VASP, 4 runs (97 to 104 atoms): 183 to 385 s each on 16 vCPUs (AMD EPYC, Intel Xeon).", "r²SCAN optical spectrum in VASP, 4 runs (97 to 104 atoms): 571 to 793 s each on 16 vCPUs (AMD EPYC, Intel Xeon).", "melt and quench on the learned potential PET-MAD-S 1.6 (with VASP's single points, to correct its pressure), 2 runs (97 atoms): 3,775 to 5,157 s each on 4 vCPUs (AMD EPYC, Intel Xeon)."]}